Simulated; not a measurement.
{"formula": "Bi2Cu(SeO3)4", "space_group": "P2_1/c", "property": "band gap and magnetic moments under pressure", "method": {"name": "r²SCAN, from cells of slightly less and more volume with the shape and atoms relaxed, at 0 K", "program": "dft", "known_error": "In our tests of r²SCAN on nine mostly stiff crystals without moments, the gap's dE/d ln V was on average 1.0 eV from the measured one and its dE/dP 7 meV per GPa, though a soft crystal's error per GPa can be many times that, and those tests say nothing of a magnet's slopes."}, "notes": ["The slopes leave out spin–orbit coupling, which can change them.", "The remaining notes are on the crystal's structure and ground state.", "r²SCAN can choose the wrong magnetic order, or give one to a crystal that really has none."], "caution": "Some of these results are doubtful; see the notes after them.", "values": {"gap_slope_with_pressure_meV_per_GPa": 12.4, "gap_slope_with_log_volume_eV": -0.42, "least_direct_gap_slope_with_log_volume_eV": -0.86, "log_moment_slope_with_log_volume": 0.11, "hydrostatic_bulk_modulus_GPa": 33.9}, "structure": {"cell": {"a": 4.437, "b": 15.987, "c": 8.222, "beta": 95.18}, "sites": [["Bi", "4e", 0.4932, 0.2282, 0.9579], ["Cu", "2a", 0, 0, 0], ["Se", "4e", 0.0262, 0.6281, 0.8714], ["Se", "4e", 0.4494, 0.5707, 0.2569], ["O", "4e", 0.0509, 0.2194, 0.5239], ["O", "4e", 0.0724, 0.1496, 0.8265], ["O", "4e", 0.2084, 0.0245, 0.2143], ["O", "4e", 0.3291, 0.5714, 0.4476], ["O", "4e", 0.4064, 0.6499, 0.8856], ["O", "4e", 0.4583, 0.1764, 0.2389]], "relaxed_in": "r²SCAN", "starting_structure": "a calculated one from the Materials Project"}, "ground_state": {"method": "r²SCAN", "program": "dft", "energy_above_hull_meV_per_atom": 0, "band_gap_eV": 1.77, "band_gap_with_spin_orbit_eV": 1.74, "magnetic_order": "antiferromagnetic", "kind_of_order_is_decided_in_this_method": false}, "notes_on_the_results": {"notes": ["With 2% less and more volume (steps of 0.02 in ln V), and the shape and atoms relaxed, in the same magnetic order, the pressure changes by +0.72 and −0.64 GPa, which is a bulk modulus of 33.9 GPa. Each 1% of volume changes a by 0.12%, b by 0.26% and c by 0.63%, and the angles too.", "The r²SCAN gap changes by +8 meV when squeezed and by −9 meV when stretched, so dE/d ln V is −0.42 eV and dE/dP is 12.4 meV per GPa.", "The least direct gap changes by +17 meV when squeezed and by −17 meV when stretched, so its dE/d ln V is −0.86 eV and its dE/dP is 25.5 meV per GPa.", "The integral of the spin density's size, which is 0.06 μB per atom, changes by −0.23% when squeezed and by +0.20% when stretched, so d ln m/d ln V is 0.11.", "A slope of under 1 eV in the volume is within the method's error, so even its sign is unsure.", "The remaining notes are on the crystal's structure and ground state.", "The magnetic order is undecided, since the lowest states are too close to rank with confidence.", "The gap depends on the order: in r²SCAN and on the same k-points, another state, with a net moment of 1.0 μB per formula unit, has a gap that is 0.12 eV narrower.", "Without a U, the gap in r²SCAN of a compound with moments on an open d shell can be several times too narrow."]}, "run_times": {"this_property": ["r²SCAN relaxation in a fixed cell, 9 runs (38 atoms, 72 k-points, spin-polarised): from 2.5 min (3 steps) to 7.2 min (8 steps) on 16 vCPUs (AMD EPYC), summing to 40 min.", "r²SCAN single point with band energies, 3 runs (38 atoms, 72 k-points, spin-polarised): from 81 s (bands at 37 k-points) to 1.8 min (bands at 58 k-points) on 16 vCPUs (AMD EPYC), summing to 4.5 min.", "Together these used 12 vCPU-hours."]}}